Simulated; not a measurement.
{"material": "amorphous Si₆₈Al₂₁Y₁₁ oxide", "nominal_atomic_percent": {"Al": 7.39, "O": 64.79, "Si": 23.94, "Y": 3.87}, "how_its_cells_were_made": "The learned potential PET-MAD-S 1.6 cooled 6 melts of about 100 atoms (starting temperature 3900 to 4300 K) at 87 to 95 K/ps, with its pressure corrected to DFT's, to 45% of their starting temperature, and then to 300 K in a few ps. VASP, in r²SCAN+rVV10 without spin, then relaxed each glass's atoms and volume at 0 K. Springs kept the hot anions from pairing. So fast a quench leaves more disorder than a real glass has, and the composition may really crystallise or unmix.", "cell": "Number 2 of 6. One cell's values scatter about the glass's.", "atoms_in_the_cell": {"Al": 7, "O": 63, "Si": 24, "Y": 3}, "structure": {"method": "A learned potential's quench, last relaxed in r²SCAN+rVV10 by our DFT code.", "cubic_cell_side_angstrom": 11.028, "positions_angstrom": {"Al": [[9.87, 7.4, 4.97], [7.4, 6.83, 2.82], [4.13, 4.0, 6.09], [6.93, 1.37, 1.33], [1.07, 3.38, 0.79], [0.18, 9.76, 0.46], [0.33, 0.09, 3.37]], "O": [[4.33, 7.93, 7.47], [5.56, 8.77, 10.29], [2.91, 7.57, 5.47], [7.62, 7.15, 10.65], [1.73, 3.6, 2.37], [8.47, 10.54, 7.04], [10.93, 6.54, 9.13], [9.96, 8.89, 1.27], [10.43, 2.88, 0.73], [8.92, 7.65, 3.36], [10.77, 0.34, 0.08], [1.06, 0.98, 4.62], [0.96, 4.83, 10.72], [1.73, 5.86, 3.75], [3.28, 9.8, 9.51], [0.2, 1.88, 8.47], [10.12, 5.71, 5.11], [1.23, 10.3, 1.93], [9.45, 5.47, 0.1], [2.41, 8.26, 3.04], [1.65, 7.83, 7.84], [3.57, 9.27, 0.94], [4.13, 5.3, 7.32], [7.15, 5.61, 4.01], [8.05, 10.08, 2.66], [10.21, 8.91, 8.18], [5.76, 10.39, 4.13], [10.01, 1.17, 2.6], [2.88, 9.96, 6.88], [2.42, 0.98, 8.33], [10.3, 9.83, 3.79], [4.86, 1.98, 3.43], [8.8, 2.04, 7.65], [9.56, 3.4, 4.02], [5.65, 4.1, 5.26], [4.91, 0.24, 8.1], [8.14, 4.35, 6.11], [7.56, 8.61, 8.47], [2.72, 3.8, 4.99], [7.56, 2.15, 2.82], [4.03, 4.85, 2.92], [7.15, 4.44, 10.24], [7.24, 5.56, 1.59], [10.62, 3.42, 6.44], [3.42, 10.77, 3.09], [8.34, 1.14, 0.42], [5.95, 2.65, 0.67], [6.29, 8.17, 2.61], [2.08, 3.54, 8.23], [1.93, 2.33, 10.67], [0.47, 7.92, 4.86], [8.74, 1.18, 5.05], [3.35, 7.22, 10.24], [6.6, 1.42, 6.57], [5.84, 11.01, 1.86], [8.81, 8.07, 6.14], [6.32, 6.42, 6.34], [0.82, 8.81, 10.22], [4.17, 2.4, 6.79], [9.97, 4.15, 8.95], [4.45, 4.28, 10.34], [5.88, 2.54, 8.92], [5.91, 6.55, 8.87]], "Si": [[1.83, 7.38, 4.26], [9.86, 1.4, 0.81], [9.38, 9.12, 2.72], [2.56, 4.5, 3.43], [0.39, 8.08, 8.87], [4.85, 0.44, 3.26], [3.41, 10.72, 8.24], [1.7, 2.23, 9.11], [8.15, 1.0, 6.57], [2.7, 9.6, 2.23], [9.62, 4.27, 5.39], [5.82, 3.48, 10.27], [6.86, 5.15, 5.51], [5.17, 6.56, 7.46], [2.87, 8.33, 6.88], [5.4, 1.7, 7.62], [10.1, 2.91, 7.95], [6.51, 9.73, 2.84], [3.92, 8.67, 10.5], [8.76, 9.0, 7.44], [8.94, 1.95, 3.65], [6.66, 7.83, 9.56], [7.84, 5.61, 0.08], [10.58, 5.24, 10.01]], "Y": [[2.89, 5.3, 9.46], [1.73, 2.13, 6.16], [5.85, 3.88, 2.83]]}}, "density": {"method": "The volume that VASP's r²SCAN+rVV10 gave after the learned potential's quench.", "known_error": "It was 4% from the measured density (root mean square) in 45 oxide glasses and dense films.", "g_per_cm3": 2.65}, "thermal_conductivity": {"method": "Calculated by the harmonic theory of Allen and Feldman, in r²SCAN+rVV10 without spin, by our plane-wave PAW DFT code. That relaxed the cell's atoms again at its volume, to 0.003 eV/Å, and found its force constants by perturbation theory, at 500 eV and Γ. They were interpolated to 4×4×4 wavevectors, with the long-ranged forces of the Born charges. A mode's diffusivity sums its couplings to the others by the heat flux, and we gave that sum's delta function a Gaussian's standard deviation of 1.5 meV, which is four spacings of the lower half of the modes. The modes have Bose–Einstein statistics, and the structure is frozen at every temperature. Anharmonicity, the long free paths of sound waves, any electrons' heat and a film's interfaces are left out.", "known_error": "It usually reads low, and it failed its check on films. For about 55 bulk oxide glasses at room temperature, it gave a median 0.8 of the measured value, and 0.65 to 1.1 for eight in ten. About a quarter of those were measured as diffusivities, which we multiplied by our own heat capacities. For 19 oxide and nitride films the median was 0.8 too, but that range was 0.5 to 1.6, and it predicted the changes between one laboratory's films no better than assuming none. In–Zn and In–Ga–Zn oxides read 0.45 to 0.75, and no oxide of Hf or Zr could be checked. Other temperatures are nearly unchecked, and the cold values can be much lower still, as Si₃N₄'s was at 100 K.", "at_300_k_w_per_m_k": 0.942, "along_x_y_and_z_at_300_k_w_per_m_k": [0.951, 1.03, 0.847], "by_temperature_w_per_m_k": {"100 K": 0.476, "150 K": 0.658, "200 K": 0.784, "250 K": 0.875, "300 K": 0.942, "400 K": 1.03, "500 K": 1.09, "600 K": 1.13}}, "dielectric_response": {"method": "Perturbation theory in r²SCAN+rVV10 by our DFT code, on a shifted 2×2×2 mesh, with the ions' part from the harmonic modes at Γ. One soft mode can dominate that part in a cell.", "known_error": "These weren't themselves checked against measurements. In 356 oxide cells both constants were a median 2% above those of a method in VASP, whose static constant erred by about 25% against measured oxides. That one was 1.6 to 1.8 times too high for five of nine films with much La or Zr, and only 0.4 to 0.6 of the four highest measured constants, those of Nb₂O₅, SrTa₂O₆, LaLuO₃ and a bismuth borate.", "electronic_dielectric_constant": 2.4, "static_dielectric_constant": 5.26, "mean_born_charges_e": {"Al": 2.72, "O": -1.7, "Si": 3.22, "Y": 3.53}}, "run_times": ["r²SCAN+rVV10 relaxation, perturbation theory with a field and Allen–Feldman sums in our DFT code (97 atoms): 394 s on 16 vCPUs (AMD EPYC)."]}